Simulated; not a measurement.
{"fragment": "SiH2CH3", "formula": "SiCH5", "covered_by": "Cl*, 14 in the cell, or 9.2 a nm²", "face": "TaSi₂(10-12)", "about": "Part of a network of reactions for the thermal atomic layer deposition of TaSi2 on itself. The slab was cut from the crystal at rev-vdW-DF2's lattice (a = 4.800, c = 6.586 Å), and is 7.6 Å thick, with its lowest 52% of atoms held and Si outermost. In rev-vdW-DF2 it had the lowest surface energy of 24 endings of 6 low-index faces that aren't polar, each in its smallest cell, at chemical potentials midway between those of the film's equilibria with its two neighbouring solids. In rev-vdW-DF2's tests of this slab with Cl, CO and an adatom, a finer k-mesh than the energies' moved an energy of adsorption by up to 0.009 eV (0.6%), a wider cell (where the site was the same) by 0.01 eV (0.7%), and more held layers by 0.06 eV (3.8%), where the percentages are of those energies' mean size.", "method": "Plane-wave PAW DFT in our DFT code. rev-vdW-DF2 made the structures and vibrations, from starts that learned potentials proposed, and r²SCAN+rVV10, optB88-vdW and RPBE are single points on those structures. optB88-vdW is close kin to rev-vdW-DF2, so their agreement shows little. RPBE has no dispersion, so it binds large fragments too weakly, to the slab and to each other. A star marks what is adsorbed. Energies are electronic, with no zero-point energy unless they say so. PET-MAD ran with D3 dispersion. The slab is Ta27Si60, with its lowest 45 atoms held, in a cell of 1.53 nm² by 25 Å, with a dipole correction. Its k-mesh is 2×2 shifted for structures and 3×3 shifted for energies, which are extrapolated from a Gaussian smearing of 0.2 eV. Each energy had a search for lower electronic states. rev-vdW-DF2's also tested for a magnet, and the other methods have spin only where it found one. In a bond or a structure the slab's atoms are marked (s) and the layer's (l), and z is from the slab's highest atom under the layer alone. Atoms count as bonded within 1.22 times the sum of their covalent radii plus 0.1 Å, and hollows of different stacking aren't told apart. Wavenumbers are with the slab held still, so by the reduced mass the stretch of a bond to one of its atoms is too low, by up to about half where that atom is much the lighter. The layer is held still too, so the stretch of a heavy atom's bond to one of its light atoms can be several times too low. The layer's copies are spectators, and whatever the equation names is added to them. Every structure has that same count, which stay whole on the slab but are arranged anew, and its energy is taken against the layer alone, as its own search arranged it, which needn't be the lowest way. What is added can squeeze the spectators into the rest of a small cell, which can cost more than on a wide face at this coverage. Only a metal atom that is added, bare or in a complex, may bond to spectators, and not if one of its ligands is their like. Any other bond to one counts as another species, and so as another step. Whether such a layer would form, or last at a process's temperature, isn't tested here.", "the_layer_alone_in_rev-vdW-DF2": {"copies_by_their_bonds": {"Cl to 1 Si and 1 Ta": 8, "Cl to 1 Si": 6}, "it_rebuilds_the_face": "It moves atoms of the slab by up to about 1.4 Å."}, "known_errors": ["Against 9 binding energies of H, O and small molecules on Ru, Rh and Ir, derived from measurements, the mean absolute error was 0.33 eV (29% of the mean size) in rev-vdW-DF2, 0.49 (43%) in r²SCAN+rVV10, 0.33 (29%) in optB88-vdW and 0.29 (25%) in RPBE. In rev-vdW-DF2, all of them were too strong. RPBE's error is mostly that of NH₃ and two alkanes, which it binds too weakly or not at all. In rev-vdW-DF2, 7 differences between them of over 0.2 eV (0.61 on average) were 25% off, and 100% had the right sign. So rev-vdW-DF2 missed our pass mark (0.2 eV and 25%, with differences under 50% off and 85% right in sign). Trends between faces are barely tested. No measured case had a halogen, a precursor or a large ligand, or was on Mo or a compound.", "That check is of clean faces. Among spectators only two values were checked, water's binding among O on Ru and CO's barrier to burning among O on Rh (with 0.44 of a layer, against the measured 0.5), and the mean absolute error was 0.18 eV (20% of the mean size) in rev-vdW-DF2, 0.33 (37%) in r²SCAN+rVV10, 0.18 (21%) in optB88-vdW and 0.27 (30%) in RPBE. These are too few for a pass.", "A lower arrangement may exist. A fragment that is no step's reactant has seldom had such a start.", "Of 161 random states and tops on covered faces, a search twice as long from another seed found one lower by over 0.1 eV for 29 (18%), by 1.12 eV at most, and only a higher one for 25. It found one for 1 of the 2 that had none.", "In 14 random cases with no spin in the narrower cells, VASP's r²SCAN+rVV10 gave the saddles' heights over their two ends within 0.008 eV of this program's on average (1.0% of their mean size), and 0.04 eV at worst."], "search": "The learned potential PET-MAD relaxed 118 starts, and then 64 changes to the lowest. Some were set aside, as a spectator rose out of contact with the slab (18 starts); it bonded to a spectator (13 starts); one of the slab's atoms left its site (4 starts); it broke up (4 starts). Another learned potential relaxed the lowest again. DFT relaxed 5 of the proposed structures.", "reaction": "CH4(g) + SiH4(g) → SiH2CH3* + 1.5 H2(g)", "its_energy_eV": {"covered": {"rev-vdW-DF2": 0.78, "r²SCAN+rVV10": 0.79, "optB88-vdW": 0.74, "RPBE": 1.8, "range": "1.06 eV, 103% of their mean size (0.05 eV without RPBE)", "signs": "agree"}, "clean": {"rev-vdW-DF2": -0.83, "r²SCAN+rVV10": -0.9, "optB88-vdW": -0.62, "RPBE": -0.04}}, "rise_from_the_clean_face_eV": {"rev-vdW-DF2": 1.61, "r²SCAN+rVV10": 1.69, "optB88-vdW": 1.36, "RPBE": 1.84, "range": "0.48 eV, 30% of their mean size (0.33 eV without RPBE)", "signs": "agree"}, "in_rev-vdW-DF2": {"bonded": "Si to 1 Si", "bonded_on_the_clean_face": "Si to 2 Si and 2 Ta; H to 1 Ta (×2)", "bonds_to_the_slab_Å": {"Si5–Si(s)": [2.38]}, "own_bonds_Å": {"C1–H2": 1.1, "C1–H3": 1.1, "C1–H4": 1.1, "C1–Si5": 1.87, "Si5–H6": 1.49, "Si5–H7": 1.49}, "bader_charge_e": 0.4, "bader_charges_e": {"C1": -0.72, "H2": 0.03, "H3": 0.03, "H4": 0.04, "Si5": 2.3, "H6": -0.64, "H7": -0.63}, "work_function_eV": {"the_layer_alone": 5.46, "with_it": 5.01}, "wavenumbers_cm-1": "58 81 94 169 179 279 437 602 662 699 842 866 908 1241 1402 1408 2157 2174 2949 3026 3042", "to_the_nearest_spectators_Å": ["Si5–Cl(l) 3.53", "Si5–Cl(l) 3.57", "Si5–Cl(l) 3.69"], "structure_Å": "C1 0.00 0.00 3.61; H2 -0.99 0.40 3.37; H3 -0.02 -0.39 4.64; H4 0.73 0.82 3.56; Si5 0.46 -1.40 2.46; H6 -0.59 -2.46 2.46; H7 1.77 -2.02 2.80; Si(s) 0.63 -0.58 0.23; Cl(l) -0.22 1.51 0.58; Cl(l) 3.10 0.82 1.55; Cl(l) 1.02 -4.43 0.44"}, "doubts": ["Some of these results are doubtful; see the notes after them."], "notes_on_the_results": {"doubts": ["SiH2CH3*, with the layer, moves an atom of the slab by about 1.7 Å, so it doesn't simply lie on the face as that was cut.", "In rev-vdW-DF2 1 of 5 starts of SiH2CH3* didn't stay as they were. The lowest of those moved an atom of the surface by 2.0 Å, 0.46 eV below the given state, which may be short-lived.", "The layer itself may not last. In rev-vdW-DF2 a structure of it in which one of the slab's atoms left its site lay 0.32 eV lower, and was set aside."]}, "run_times": ["a search for a fragment's layers with the learned potential PET-MAD (108 atoms): 3,490 s on 16 vCPUs (AMD EPYC).", "anneals by molecular dynamics, and relaxations with a learned potential, and not DFT (101 atoms): 125 s on one shared H100.", "relaxations with a learned potential, and not DFT, 2 runs (101 to 108 atoms): 1 s each on one shared H100.", "rev-vdW-DF2 relaxation of a slab in our DFT code, 10 runs (101 to 108 atoms): 120 to 421 s each on 16 vCPUs (AMD EPYC, Intel Xeon).", "rev-vdW-DF2 single point on a slab in our DFT code, with a search for lower electronic states, 4 runs (101 to 108 atoms): 53 to 823 s each on 16 vCPUs (AMD EPYC, Intel Xeon).", "a search for a fragment's poses with the learned potential PET-MAD (94 atoms): 200 s on 16 vCPUs (AMD EPYC).", "a search for a fragment's poses among spectators with the learned potential PET-MAD (108 atoms): 743 s on 16 vCPUs (AMD EPYC).", "r²SCAN+rVV10 single point on a slab in our DFT code, with a search for lower electronic states, 2 runs (101 to 108 atoms): 208 to 291 s each on 16 vCPUs (AMD EPYC).", "optB88-vdW single point on a slab in our DFT code, with a search for lower electronic states, 2 runs (101 to 108 atoms): 100 to 104 s each on 16 vCPUs (AMD EPYC).", "RPBE single point on a slab in our DFT code, with a search for lower electronic states, 2 runs (101 to 108 atoms): 56 to 152 s each on 16 vCPUs (AMD EPYC, Intel Xeon).", "rev-vdW-DF2 force constants of an adsorbate by finite differences in our DFT code, 2 runs (108 atoms): 495 to 1,006 s each on 16 vCPUs (Intel Xeon)."]}